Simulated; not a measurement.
{"formula": "CsRb3Se2", "space_group": "Pmc2_1", "property": "spin–orbit splittings at the band edges", "method": {"name": "r²SCAN with spin–orbit coupling", "program": "dft", "known_error": "In our tests on 11 semiconductors with no atom heavier than tellurium, r²SCAN's split-off energies were typically 5% under the measured ones (in Carrier and Wei, arXiv:cond-mat/0403409), while its gaps are usually too narrow, and its spin splittings have had only one test against measurement (Sakano et al., arXiv:1205.3005)."}, "notes": ["The bands, and so the gap, were made self-consistent with spin–orbit coupling, with no atom moved.", "The remaining notes are on the crystal's structure and ground state.", "The gap in r²SCAN+rVV10 is typically 20 to 30% too narrow, by our tests."], "caution": "Some of these results are doubtful; see the notes after them.", "values": {"r²SCAN_gap_without_the_coupling_eV": 2.47, "r²SCAN_gap_with_the_coupling_eV": 2.42, "valence_top_at": "Γ", "conduction_bottom_at": "Γ", "valence_spin_splitting_meV": 0, "valence_spin_splitting_coefficient_α_eV_Å": 0.06, "conduction_spin_splitting_meV": 0, "conduction_spin_splitting_coefficient_α_eV_Å": "under 0.05"}, "structure": {"cell": {"a": 5.334, "b": 10.258, "c": 8.539}, "sites": [["Cs", "2a", 0, 0.0663, 0], ["Rb", "2a", 0, 0.3259, 0.375], ["Rb", "2b", 0.5, 0.1758, 0.6795], ["Rb", "2b", 0.5, 0.4289, 0.0497], ["Se", "2a", 0, 0.362, 0.7722], ["Se", "2b", 0.5, 0.1443, 0.2797]], "relaxed_in": "r²SCAN+rVV10", "starting_structure": "a calculated one from the Alexandria database"}, "ground_state": {"method": "r²SCAN+rVV10", "program": "dft", "energy_above_hull_meV_per_atom": 2, "magnetic_order": "none"}, "notes_on_the_results": {"notes": ["Without the coupling, the valence edge at Γ has three levels within 144 meV. With it, the second pair of levels there lies 127 meV lower than the first, and the third 200 meV lower. The closest fit to one threefold level has a split-off energy of 97 meV. That doesn't count as a value, since without the coupling another level lies only 136 meV beyond them, and may be among those pairs.", "Without the coupling, the conduction edge isn't a threefold level that lies clear of the other bands, so it gets no split-off energy.", "Spins at the valence edge: the band's two branches lie within 1 meV of each other. Near Γ they part by 2αk, with a linear coefficient α of 0.06 eV Å along [1 0 0] and next to nothing across it. The spins keep mostly to one axis, along [0 1 0]. Their component along it makes up 100% of their squared length, with each direction of k weighted by its splitting squared. Rashba's pattern makes up 47% of the spins' squared length, with the same weights.", "Spins at the conduction edge: the band's two branches lie within 1 meV of each other. Near Γ they have no splitting that is linear in k, or one with a coefficient under 0.05 eV Å. The fit gives about 0.005, which is too small to be resolved here."]}, "run_times": {"this_property": ["r²SCAN single point, 2 runs (12 atoms): 12 s (24 k-points) and 17 s (90 k-points) on 4 vCPUs (AMD EPYC).", "r²SCAN single point with band energies (12 atoms, 24 k-points, bands at 58 k-points): 15 s on 16 vCPUs (Intel Xeon).", "r²SCAN single point with band energies (12 atoms, 24 k-points, bands at 4 k-points): 13 s on 4 vCPUs (AMD EPYC).", "r²SCAN+SOC single point with band energies (12 atoms, 24 k-points, with a search for the band edges over many further k-points): 85 s on 16 vCPUs (AMD EPYC).", "Together these used 29 vCPU-minutes."]}}